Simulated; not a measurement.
{"formula": "SrMo2(PO4)3", "space_group": "R-3c", "property": "magnetic ground state among collinear orders", "method": {"name": "r²SCAN", "program": "dft", "known_error": "On oxides and halides that come out as metals without a U in our tests, it told rightly whether a magnet has a net moment or is an antiferromagnet in 25 of 44, and gave moments to 32 of 38 that have no magnetic order."}, "notes": ["The moments are spins alone, and a site's is that within a sphere whose radius is about 0.4 of its atom's shortest bond. That holds only a third to three quarters of a 4d or 5d ion's spin.", "The polarisation is averaged over about 0.1 eV.", "Without a U, r²SCAN can turn an insulating oxide or halide with moments into a metal.", "r²SCAN can give a metal moments that are too large, or that the real one lacks, and can choose the wrong order."], "caution": "Some of these results are doubtful; see the notes after them.", "values": {"magnetic_order": "ferromagnetic", "kind_of_order_is_decided_in_this_method": false, "net_moment_μB_per_formula_unit": 5.0, "magnetisation_T": 0.23, "site_moments_μB": {"Mo": 1.39}, "spin_polarisation_at_fermi_level_percent": 100, "whole_band_gap_of_the_insulating_spin_eV": 4.36, "list_of_orders": [{"order": "parallel spins", "energy_meV_per_magnetic_atom": 0}, {"order": "spins opposed in none of the Mo–Mo pairs at 4.72 Å, none at 5.09 Å and all at 5.13 Å", "energy_meV_per_magnetic_atom": 9.1}, {"order": "spins opposed in all of the Mo–Mo pairs at 4.72 Å, all at 5.09 Å and none at 5.13 Å", "energy_meV_per_magnetic_atom": 14.8}, {"order": "spins opposed in none of the Mo–Mo pairs at 4.72 Å, all at 5.09 Å and all at 5.13 Å", "energy_meV_per_magnetic_atom": 15.6}]}, "structure": {"cell": {"a": 8.702, "c": 22.944}, "sites": [["Sr", "6b", 0, 0, 0], ["Mo", "12c", 0, 0, 0.1472], ["P", "18e", 0.2891, 0, 0.25], ["O", "36f", 0.0232, 0.1913, 0.9118], ["O", "36f", 0.027, 0.2085, 0.1946]], "relaxed_in": "r²SCAN", "starting_structure": "a calculated one from the Materials Cloud three-dimensional crystals database, as copied in the data set Massive Atomic Diversity"}, "ground_state": {"method": "r²SCAN", "program": "dft", "energy_above_hull_meV_per_atom": 10}, "notes_on_the_results": {"notes": ["By their coarse meshes of k-points, the list's energies can be several meV off.", "The magnetic order is undecided, since the lowest states are too close to rank with confidence. One of them has opposed spins and no net moment, and the values are for another.", "This is the lowest state found from 21 collinear starts. The list's distances and energies, per Mo, are from rougher runs with fewer k-points, on one structure close to the final one. With the two compared states relaxed and with the full k-points, the best other state (spins opposed in all of the pairs at 4.72 Å, half at 5.09 Å and none at 5.13 Å) lies 0.9 meV per Mo higher. The list leaves out further states, from +21 up.", "A distortion to a lower symmetry strains the crystal by up to 0.4% and shifts atoms by up to 0.04 Å, which is averaged out in the structure that is given.", "The ground state's Fermi level lies about 0.2 eV below a gap of about 1.6 eV, with 2 holes between them for every 36 atoms. It is a half-metal, with its gap in the minority spin."]}}